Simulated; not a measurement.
{"formula": "SrPdGa2Si", "space_group": "Imm2", "property": "optical response and colour of a metal", "method": {"name": "r²SCAN", "program": "dft", "known_error": "In our tests on 21 metals, its reflectance near 633 nm missed the measured one by 4 percentage points in the median, but by 19 to 28 in copper, TiN and AuAl₂, and in an earlier test by 38 in VN."}, "notes": ["The spectrum is that of independent particles, without local fields or spin–orbit coupling. The free electrons' damping isn't calculated, but taken as 0.1 eV. The transitions between bands are smeared by 0.1 eV, and their lifetimes, which would smooth peaks and dips, are left out.", "A reflectance is a flat surface's at normal incidence, and the colour is that of its mirror reflection in daylight. They and ε are means over polarisations. The film is free-standing and has that mean ε, and the sunlight is AM1.5G. The sphere is far smaller than the wavelength, and a value for a range is a mean over photon energy.", "The lowest plasmon is taken as the first energy at which ε₁ rises through zero with an ε₂ under 2, or under 5 if that zero is sharp. The strongest peak of energy loss can lie far higher. Over 8 eV ε₁ often grazes zero, so the plasmon can be many eV wide, and another zero could have counted. Its energy hasn't been tested against measurement."], "structure": {"cell": {"a": 4.212, "b": 4.301, "c": 10.693}, "sites": [["Sr", "2a", 0, 0, 0], ["Pd", "2b", 0, 0.5, 0.2595], ["Ga", "2a", 0, 0, 0.6157], ["Ga", "2b", 0, 0.5, 0.7492], ["Si", "2a", 0, 0, 0.3793]], "relaxed_in": "r²SCAN", "starting_structure": "a calculated one from the Alexandria database"}, "values": {"unscreened_plasma_energy_of_free_electrons_eV": 4.88, "least_unscreened_plasma_energy_over_polarisations_eV": 4.62, "polarisation_of_plasmon_and_onset": "none, as they are those of the mean ε", "lowest_plasmon_eV": 13.76, "interband_onset_eV": null, "reflectance_percent": {"450 nm": 54, "550 nm": 51, "633 nm": 50, "650 nm": 50}, "permittivity_at_633_nm": {"ε1": 4.6, "ε2": 19}, "interband_ε2": {"0.5 eV": 19, "0.75 eV": 22, "1 eV": 20, "1.25 eV": 16, "1.5 eV": 13, "2 eV": 19, "3 eV": 15, "5 eV": 6.5}, "colour_CIELAB": {"L*": 76, "a*": 0, "b*": -3, "C*": 3}, "sunlight_absorbed_by_an_opaque_piece_percent": 46, "daylight_through_a_10_nm_film_percent": 23, "width_of_hyperbolic_range_eV": 0.0, "absorption_of_a_small_sphere_in_water_um2_per_um3": {"400 to 700 nm": 14, "700 to 1350 nm": 7.4}, "mean_interband_ε2_from_800_to_2500_nm": 18}, "ground_state": {"method": "r²SCAN", "program": "dft", "energy_above_hull_meV_per_atom": 18, "magnetic_order": "none"}, "notes_on_the_results": {"notes": ["The free electrons' plasma energy is 4.88 eV (5.0 along a, 5.0 along b and 4.6 along c). The mean ε₁ first rises through zero at 1.39 eV, but with an ε₂ of 15 that is too damped to count as a plasmon. The lowest zero that is sharp, or has little loss, is the plasmon at 13.76 eV.", "Up to 8 eV, the mean ε₂ of the transitions between bands has local peaks of 22 at 0.8 eV, 19 at 2.3 eV and 8.0 at 5.4 eV. It is already over 1 at 0.3 eV, the lowest energy that is looked at, so no onset is given. A clear window, in which it stays under 1 just above the plasmon, is looked for only where the plasmon lies under 5 eV.", "At 633 nm, depending on the polarisation, it reflects 49% along a, 49% along b and 51% along c, a contrast of 3 points by the unrounded values.", "Between 0.5 and 5 eV, a small sphere of it in water absorbs with its most prominent peak at 1.45 eV, where its cross-section for each volume is 9.8 μm² per μm³ and ε is −0.45 + 14i for the polarisation that absorbs most. By 5 eV that cross-section has risen further, to 66. The sphere's plasmon needs ε₁ near −3.5 and a small ε₂.", "From 4.83 eV to 5.36 eV, ε₁ is negative for one polarisation and positive for another, and that is the widest of several such stretches. But to count as hyperbolic it has to be larger in size than ε₂ in both, and no such range is 0.05 eV wide. Within that stretch it comes nearest at 5.28 eV, where ε is 0.49 + 7.5i along a, −1.3 + 7.1i along b and −0.24 + 8.2i along c."]}, "run_times": {"this_property": ["r²SCAN single point with independent-particle optics (5 atoms, 600 k-points, 69 bands, k·p interpolation between the k-points): 56 s on 4 vCPUs (AMD EPYC)."]}}